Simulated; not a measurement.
{"subject": "Diffusion of one Bi adatom on Ag(110)", "series": ["Adatoms on Ag(110), in which the adatom changes", "Bi adatoms on metals' fcc (110) faces, in which the substrate's metal changes"], "substrate": "The cell has Ag₈₄ and one adatom, in 11.53 × 12.23 Å at 90°, and is 24.1 Å high. It was cut from the fcc crystal (a = 4.077 Å in r²SCAN+rVV10), with close-packed rows along x, and its lowest 36 atoms are held. The clean slab was relaxed in each semilocal method, also from one random shake, which found nothing lower by over 0.02 eV. No other reconstruction was tried, whatever the real face does.", "method": {"r²SCAN+rVV10": "Plane-wave PAW in the DFT code, with a cutoff of 450 eV (the middle of a smooth one), 3 × 3 k-points centred on Γ, Gaussian smearing of 0.15 eV extrapolated to zero, and a dipole correction. Sites and saddles were run without spin, unless a test of each found a lower magnetic state. Each site and saddle is converged to 0.03 eV/Å on DFT's own forces, and each saddle's DFT curvature along its path is negative or nearly zero, unless a doubt says otherwise. Forces had an SCF tolerance of 1e-6 eV an atom, which is looser than the default. Each energy had the default, and the program's search for lower electronic states.", "PBEsol": "Converged in the same way at its own lattice constant (-0.6%), with a cutoff of 420 eV. Its points began at r²SCAN+rVV10's, and it had no search of its own for other sites or paths.", "RPBE": "Converged in the same way at its own lattice constant (+3.3%), with a cutoff of 420 eV. Its points began at r²SCAN+rVV10's, and it had no search of its own for other sites or paths.", "search": "The learned potential PET-MAD-S v1.6.0, corrected to this case's 18 r²SCAN+rVV10 points, proposed the structures. From 7 unlike places it found 1 site and traced 2 paths between sites, and 2 exchanges with one surface atom, of which DFT followed the lowest if it came within about 0.6 eV of the hops. Every energy here is DFT's, but which sites a saddle joins, and the stability of each point in other directions, rest on that corrected potential.", "left_out": "The energies have no zero-point or thermal part, and no spin–orbit coupling. The cell is neutral, and the surface has no defects but those named."}, "known_errors": ["Against 87 measured barriers on flat faces, mostly of metals, r²SCAN+rVV10's median error is 26% (0.08 eV), more often too high than too low, which misses our mark of 20%. Between cases that share an adatom or a substrate and differ by over 0.1 eV, it has the right order in 169 of 186 pairs, with a mean error of 47% of the mean difference. The measurements have errors too, and those of different laboratories sometimes differ severalfold. On the 67 that all three have, the median errors are 25% in r²SCAN+rVV10, 26% in PBEsol and 19% in RPBE.", "Against 26 measured adsorption energies of metal atoms, nearly all on metals, r²SCAN+rVV10's median error is 26% (0.53 eV; always guessing the measured median gives 15%), and it binds too strongly in 21. That misses our mark of 10%.", "A harder search from other starts, begun on another potential, was made for 24 random cases of this sort. It changed none of 31 barriers by over 0.03 eV, and 2 more had a value in only one of the searches. Rearranged structures are only met by chance, and it met one over 0.1 eV below the usual search's lowest in 1 of those cases. In one its lowest site was 1.6 eV (20%) higher.", "In 15 random cases on flat metals, two more layers with a finer k-mesh and more vacuum changed barriers by a mean of 0.01 eV (2% of their mean size) and at most 0.03 eV, and adsorption energies by a mean of 0.04 eV (1% or less of their mean size) and at most 0.14 eV. In 1 case the larger cell gave no barrier. In one more the two cells' lowest sites were unlike structures, 2.8 eV apart.", "In 11 random cases on flat metals, a wider cell changed barriers by a mean of 0.01 eV (3% of their mean size) and at most 0.07 eV, and adsorption energies by a mean of 0.04 eV (1% of their mean size) and at most 0.11 eV. In one more the two cells' lowest sites were unlike structures, 1.1 eV apart."], "meanings": "An adsorption energy is from the clean slab and the free atom, and is negative where the atom binds. A barrier for hopping is the highest saddle on the lowest route that was found from the adatom's lowest site to a copy of it, less that site's energy. A structure counts as rearranged, and not as a site, if an atom of the slab has left its place, or if the adatom lies over 2 Å below where it would touch the slab from above (by covalent radii). In an exchange the adatom takes a surface atom's place, and that atom becomes the adatom. Its barrier also counts from the lowest site.", "energies_eV": {"barrier for hopping, in the easiest direction": {"r²SCAN+rVV10": 0.351, "PBEsol": 0.367, "RPBE": 0.313}, "barrier for hopping, in any other direction": {"r²SCAN+rVV10": 1.345, "PBEsol": 1.374, "RPBE": 1.119}, "barrier for exchange with a surface atom": {"r²SCAN+rVV10": 0.44, "PBEsol": 0.453}, "adsorption energy": {"r²SCAN+rVV10": -3.268, "PBEsol": -3.612, "RPBE": -2.517}}, "agreement_between_methods": ["The barrier for hopping spans 0.054 eV among these 3 methods, or 16% of their mean size.", "The adsorption energy spans 1.095 eV among these 3 methods, or 35% of their mean size.", "Of the easiest hop and exchange, the easiest hop is lower in r²SCAN+rVV10, PBEsol and RPBE.", "They agree on the sign of each energy that more than one of them gives."], "rates_per_second": {"about": "At 25, 100, 250 and 400 °C, for crossing one copy of that saddle from the site that its barrier counts from, by transition-state theory with no tunnelling or recrossing. Every method takes r²SCAN+rVV10's prefactors, which treat the adatom alone, on a held slab, as a quantum harmonic oscillator. The prefactors haven't been checked against measurements, and an error of 0.1 eV in a barrier changes a rate 49-fold at 25 °C and 5.6-fold at 400 °C.", "hopping, in the easiest direction": {"prefactor": "1.2e12, 1.2e12, 1.2e12, 1.2e12 (from vibrations of 1.5, 2.2 and 2.6 THz at the site, and 2.5 and 2.8 THz across the saddle)", "r²SCAN+rVV10": "1.4e6, 2.1e7, 4.9e8, 2.8e9", "PBEsol": "7.4e5, 1.3e7, 3.4e8, 2.1e9", "RPBE": "6.0e6, 7.0e7, 1.1e9, 5.3e9", "fastest_over_slowest": "8.2, 5.4, 3.3, 2.5"}, "hopping, in any other direction": {"prefactor": "1.2e12, 1.2e12, 1.2e12, 1.2e12 (from vibrations of 1.5, 2.2 and 2.6 THz at the site, and 2.2 and 3.1 THz across the saddle)", "r²SCAN+rVV10": "2.2e-11, 8.1e-7, 1.3e-1, 1.0e2", "PBEsol": "7.1e-12, 3.3e-7, 6.9e-2, 6.1e1", "RPBE": "1.4e-7, 9.2e-4, 2.0e1, 5.0e3", "fastest_over_slowest": "2.0e4, 2.8e3, 2.9e2, 81"}, "exchange with a surface atom": {"prefactor": "1.2e12, 1.2e12, 1.2e12, 1.2e12 (assumed to be that for hopping in the easiest direction, so these rates may be tenfold off or more)", "r²SCAN+rVV10": "4.3e4, 1.3e6, 6.8e7, 6.0e8", "PBEsol": "2.6e4, 9.0e5, 5.1e7, 4.8e8", "RPBE": "1.9e6, 2.7e7, 5.8e8, 3.2e9", "fastest_over_slowest": "72, 31, 11, 6.7"}}, "routes_in_r²SCAN+rVV10": {"barrier for hopping, in the easiest direction": "The route runs along the close-packed rows. On the corrected potential the route has 1 move, of 2.9 Å, and advances by (2.9, 0.0) Å.", "barrier for hopping, in any other direction": "The route runs across the close-packed rows. On the corrected potential the route has 1 move, of 4.1 Å, and advances by (0.0, 4.1) Å.", "barrier for exchange with a surface atom": "On the corrected potential the Ag atom that is pushed out ends 5.1 Å from where the adatom was, across the close-packed rows."}, "sites_and_saddles_in_r²SCAN+rVV10": {"lowest site": {"place": "a hollow of the trough", "nearest_neighbours_A": "3 Ag at 2.89, 1 Ag at 2.90, 1 Ag at 2.94", "height_over_the_clean_slab's_outermost_atom_A": 1.48, "most_displaced_atom_of_the_slab": "Ag, by 0.14 Å", "adatom's_Bader_charge_e": 0.03, "adatom's_Hirshfeld_moment_muB": 0.0, "change_in_the_work_function_eV": 0.12, "atoms_around_the_adatom_A": "Bi 0.00 0.00 0.00; Ag 1.47 -2.04 -1.43; Ag -1.47 -2.04 -1.43; Ag -1.47 2.04 -1.43; Ag 1.47 2.04 -1.43; Ag 0.00 0.00 -2.94; Ag 2.88 0.00 -2.81; Ag -2.89 0.00 -2.81"}, "saddle of the hop in the easiest direction": {"energy_over_the_lowest_site_eV": 0.351, "place": "a long bridge, in the trough", "nearest_neighbours_A": "2 Ag at 2.72, 2 Ag at 3.07", "height_over_the_clean_slab's_outermost_atom_A": 1.44, "most_displaced_atom_of_the_slab": "Ag, by 0.29 Å", "adatom's_Bader_charge_e": 0.05, "adatom's_Hirshfeld_moment_muB": 0.0, "change_in_the_work_function_eV": 0.08, "adatom's_rough_share_of_the_motion_along_the_path": 0.91, "atoms_around_the_adatom_A": "Bi 0.00 0.00 0.00; Ag 0.00 -2.32 -1.42; Ag 0.00 2.32 -1.42; Ag -1.42 0.00 -2.72; Ag 1.42 0.00 -2.73; Ag 2.85 -2.05 -1.41; Ag -2.85 -2.05 -1.41; Ag 2.85 2.05 -1.41; Ag -2.85 2.05 -1.41"}, "saddle of the hop in another direction": {"energy_over_the_lowest_site_eV": 1.345, "place": "a short bridge, on a row", "nearest_neighbours_A": "2 Ag at 2.66", "height_over_the_clean_slab's_outermost_atom_A": 2.06, "most_displaced_atom_of_the_slab": "Ag, by 0.19 Å", "adatom's_Bader_charge_e": 0.07, "adatom's_Hirshfeld_moment_muB": 0.0, "change_in_the_work_function_eV": 0.13, "adatom's_rough_share_of_the_motion_along_the_path": 0.95, "atoms_around_the_adatom_A": "Bi 0.00 0.00 0.00; Ag -1.63 0.00 -2.10; Ag 1.63 0.00 -2.10; Ag 0.00 -2.00 -3.35; Ag 0.00 2.00 -3.35; Ag -1.44 -4.06 -2.04; Ag 1.44 -4.06 -2.04; Ag 1.44 4.06 -2.04; Ag -1.44 4.06 -2.04"}, "saddle of the exchange": {"energy_over_the_lowest_site_eV": 0.44, "nearest_neighbours_A": "1 Ag at 2.84, 1 Ag at 2.90, 1 Ag at 2.93, 1 Ag at 3.00, 1 Ag at 3.15, 1 Ag at 3.27", "height_over_the_clean_slab's_outermost_atom_A": 0.85, "most_displaced_atom_of_the_slab": "Ag, by 2.22 Å, with its neighbours 1 Ag at 2.66, 1 Ag at 2.73, 1 Bi at 2.84, 1 Ag at 2.87, 1 Ag at 3.13, 1 Ag at 3.14 Å", "adatom's_Bader_charge_e": 0.03, "adatom's_Hirshfeld_moment_muB": 0.0, "change_in_the_work_function_eV": 0.01, "adatom's_rough_share_of_the_motion_along_the_path": 0.35, "atoms_around_the_adatom_A": "Bi 0.00 0.00 0.00; Ag -0.88 -2.69 0.18; Ag 1.39 1.17 -2.26; Ag -1.53 1.15 -2.21; Ag 2.76 -0.86 -0.81; Ag -2.90 -0.92 -0.82; Ag -0.08 3.16 -0.82; Ag -0.09 -0.88 -3.61; Ag 1.28 -2.90 -2.07; Ag -1.56 -2.96 -2.37"}, "end of the exchange": {"nearest_neighbours_A": "1 Ag at 2.92, 1 Ag at 2.94, 1 Ag at 2.98, 1 Ag at 2.99, 1 Ag at 3.02, 1 Ag at 3.09, 1 Ag at 3.20, 1 Ag at 3.28", "height_over_the_clean_slab's_outermost_atom_A": 0.44, "most_displaced_atom_of_the_slab": "Ag, by 2.93 Å, with its neighbours 1 Ag at 2.71, 1 Ag at 2.74, 2 Ag at 2.82, 1 Bi at 2.92 Å", "place": "in the place of the atom that it pushed out", "adatom's_Bader_charge_e": 0.05, "adatom's_Hirshfeld_moment_muB": 0.0, "change_in_the_work_function_eV": -0.03, "atoms_around_the_adatom_A": "Bi 0.00 0.00 0.00; Ag -1.64 -2.28 0.82; Ag 2.91 -0.15 -0.42; Ag 1.41 1.92 -1.80; Ag -1.50 1.89 -1.77; Ag -2.99 -0.14 -0.41; Ag 1.36 -2.17 -1.72; Ag -0.05 -0.15 -3.20; Ag -1.50 -2.21 -1.89; Ag -0.05 3.93 -0.44"}}, "clean_surface": {"work_function_eV": {"r²SCAN+rVV10": 4.19, "PBEsol": 4.29, "RPBE": 3.98}, "top_layer's_d_band_centre_from_the_Fermi_level_eV": {"r²SCAN+rVV10": {"Ag": -4.32}}}, "free_atom": {"moment_muB": {"r²SCAN+rVV10": 3.0, "PBEsol": 3.0, "RPBE": 3.0}}, "run_times": ["r²SCAN+rVV10 relaxation of a bulk metal in the DFT code (1 atoms): 8 s on 8 vCPUs (AMD EPYC).", "r²SCAN+rVV10 relaxation of a clean slab (84 atoms): 518 s on 16 vCPUs (AMD EPYC).", "search for sites and paths on the learned potential PET-MAD-S v1.6.0 (85 atoms): 107 s on 8 vCPUs (Intel Xeon).", "r²SCAN+rVV10 single points that steer the search in the DFT code, 4 runs (85 atoms): 10 to 27 s each on one H100.", "search for sites and paths on the learned potential PET-MAD-S v1.6.0, corrected to the DFT points so far, 2 runs (85 atoms): 390 to 394 s each on 8 vCPUs (AMD EPYC).", "r²SCAN+rVV10 points that settle a minimum, and its search for lower states, in the DFT code, 2 runs (85 atoms): 39 to 84 s each on one H100.", "r²SCAN+rVV10 points that settle a saddle, and its search for lower states, in the DFT code, 3 runs (85 atoms): 44 to 62 s each on one H100.", "r²SCAN+rVV10 single point of a clean slab, with the search for lower states, in the DFT code (84 atoms): 584 s on 16 vCPUs (AMD EPYC).", "r²SCAN+rVV10 states of a free atom in the DFT code (1 atoms): 44 s on 8 vCPUs (AMD EPYC).", "r²SCAN+rVV10 single points for the adatom's vibrations in the DFT code, 3 runs (85 atoms): 26 to 29 s each on one H100.", "PBEsol relaxation of a bulk metal in the DFT code (1 atoms): 8 s on 8 vCPUs (AMD EPYC).", "PBEsol relaxation of a clean slab, 2 runs (84 atoms): 24 to 316 s each on 16 vCPUs (AMD EPYC).", "PBEsol single point of a clean slab, with the search for lower states, in the DFT code (84 atoms): 492 s on 16 vCPUs (AMD EPYC).", "PBEsol states of a free atom in the DFT code (1 atoms): 13 s on 8 vCPUs (AMD EPYC).", "PBEsol points that settle a minimum, and its search for lower states, in the DFT code (85 atoms): 51 s on one H100.", "PBEsol points that settle a saddle, and its search for lower states, in the DFT code, 3 runs (85 atoms): 34 to 73 s each on one H100.", "RPBE relaxation of a bulk metal in the DFT code (1 atoms): 8 s on 8 vCPUs (AMD EPYC).", "RPBE relaxation of a clean slab, 2 runs (84 atoms): 24 to 328 s each on 16 vCPUs (AMD EPYC).", "RPBE single point of a clean slab, with the search for lower states, in the DFT code (84 atoms): 362 s on 16 vCPUs (AMD EPYC).", "RPBE states of a free atom in the DFT code (1 atoms): 14 s on 8 vCPUs (AMD EPYC).", "RPBE points that settle a minimum, and its search for lower states, in the DFT code (85 atoms): 34 s on one H100.", "RPBE points that settle a saddle, and its search for lower states, in the DFT code, 3 runs (85 atoms): 32 to 54 s each on one H100."]}